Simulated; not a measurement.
{"reaction": "ZnCl(NHMe) → ZnCl + NHMe", "what": "Loss of NHMe from chloro(methylamido)zinc as a radical, in the gas", "ligands": {"NHMe": "methylamido"}, "about": "Each species is calculated as one uncharged molecule in vacuum, in its lowest form found, whatever its form in a real solid, liquid or vapour. Molecules are chosen to fill series, and some have never been made.", "series": ["Loss of NHMe from MCl(NHMe) as a radical, in the gas", "Loss of X from ZnClX as a radical, in the gas", "Loss of NHMe from Zn(NHMe)Z as a radical, in the gas"], "method": {"program": "The DFT code, in Gaussian basis sets, with all electrons and scalar relativity (X2C).", "structures": "Shapes, conformers and spins were searched with the learned potential OrbMol-v2. The lowest few of each spin were then relaxed in PBE0-D3(BJ), which also gave the harmonic vibrations. That used x2c-TZVPPall on C and H, and the energies' basis on other atoms.", "energies": "Single points on those structures, each with a search for lower electronic states, in x2c-TZVPPall (quadruple zeta from K on) with added diffuse functions, and with no counterpoise correction. Open shells are unrestricted, and so is a singlet where that lowers it. Each species has the spin that is lowest in ωB97M-V, which is the main method. ωB97M(2) is a double hybrid.", "CCSD(T)": "On restricted Hartree–Fock orbitals, in x2c-TZVPPall, plus MP2's change on going to x2c-QZVPPall with added diffuse functions. Hf to Hg instead have cc-pwCVTZ-PP and cc-pwCVQZ-PP, with core potentials. The valence is correlated, with any shells just under it, and the rest is frozen. It isn't extrapolated to a complete basis.", "thermal_terms": "An ideal gas at 1 bar, of rigid rotors with PBE0-D3(BJ)'s unscaled harmonic vibrations. The entropy of modes under about 100 cm⁻¹ is damped by Grimme's formula. Only one conformer counts, so entropies and free energies of floppy molecules are rough. All the methods share these terms, and the spin–orbit shift.", "charges_and_bond_orders": "Intrinsic charges and spin populations come from the DFT code's own form of intrinsic atomic orbitals, and bond orders are Wiberg–Mayer indices in similar orbitals.", "spin_orbit_coupling": "Only degenerate radicals' first-order lowering is counted, from their PBE0 orbitals, or for a free atom from the DFT code's built-in PBE atom."}, "check_against_measurements": "This reaction counts as unchecked, as the check had too few cases like it. On 36 measured main-group bond enthalpies (nearly all to H, halogens or alkyls, and none of them to Ga or In), ωB97M-V is off by a mean of 10 kJ/mol (3.1%), and passes the marks that were set beforehand.", "check_of_the_search": "Of 139 random reactions that were searched again, with 2.5 times the effort and other random starts, 0 of 263 species and 2 of 32 saddles came out over 4 kJ/mol lower. The largest fall in a barrier was 41 kJ/mol (13%). The reaction enthalpies moved by a mean of 0.1 kJ/mol (0.04%). That leaves out 1 whose repeat hadn't ended.", "products_less_reactants": {"enthalpy_at_298_K_kJ_per_mol": {"ωB97M-V": 303.6, "PBE0-D3(BJ)": 288.6, "r²SCAN-D4": 283.8, "ωB97M(2)": 311.6, "CCSD(T)": 320.7}, "agreement": "The 5 values agree on its sign. They span 37 kJ/mol, or 12% of ωB97M-V's.", "its_parts_kJ_per_mol": {"ωB97M-V electronic energy": 314.4, "spin–orbit shift": 0.0, "PBE0-D3(BJ) zero-point energy": -12.9, "heating to 298 K": 2.1}, "PBE0-D3(BJ)_entropy_at_298_K_J_per_mol_K": 150, "ωB97M-V_Gibbs_energy_at_1_bar_kJ_per_mol": {"298 K": 259, "500 K": 227, "700 K": 196}, "D3(BJ)_dispersion's_part_of_PBE0's_value_kJ_per_mol": 5.1}, "the_broken_bond_in_PBE0-D3(BJ)": {"ligand": "NHMe", "distances_Å": {"Zn–N": 1.794}, "bond_order": 0.57, "relaxed_force_constant_N_per_m": 313, "ligand's_intrinsic_charge_e": -0.64, "ligand's_Bader_charge_e": -0.49, "electronic_energy_to_part_the_unrelaxed_fragments_kJ_per_mol": 306, "their_relaxation_afterwards_kJ_per_mol": {"the rest": -3, "the ligand": -5}}, "ceilings_on_the_rate": {"method": "A rough ceiling, as no path was searched: the equilibrium constant, times the rate at which the two products would rejoin if every collision of hard spheres 5 Å across did so, and at most kT/h. A barrier to rejoining, a change of spin or the need to line up makes the real rate lower, perhaps by powers of ten. It's the forward rate alone, in the high-pressure limit, so a small molecule at a reactor's pressure can be far slower, and a surface far faster. The rates aren't checked against measurements, and an error of 10 kJ/mol changes one 8-fold at 300 °C. The methods share their entropies, whose error can be tenfold too, and isn't in the spread.", "200 °C": {"log10_of_the_rate_per_s": {"ωB97M-V": -15.7, "PBE0-D3(BJ)": -14.0, "r²SCAN-D4": -13.5, "ωB97M(2)": -16.6, "CCSD(T)": -17.6}, "spread_across_methods_in_powers_of_ten": 4.1, "in_ωB97M-V": {"set_by": "the products' parting", "ΔH_kJ_per_mol": 303, "log10_of_the_prefactor_of_exp(−ΔH/RT)_per_s": 17.8}}, "300 °C": {"log10_of_the_rate_per_s": {"ωB97M-V": -9.8, "PBE0-D3(BJ)": -8.5, "r²SCAN-D4": -8.0, "ωB97M(2)": -10.6, "CCSD(T)": -11.4}, "spread_across_methods_in_powers_of_ten": 3.4, "in_ωB97M-V": {"set_by": "the products' parting", "ΔH_kJ_per_mol": 302, "log10_of_the_prefactor_of_exp(−ΔH/RT)_per_s": 17.7}}, "400 °C": {"log10_of_the_rate_per_s": {"ωB97M-V": -5.7, "PBE0-D3(BJ)": -4.6, "r²SCAN-D4": -4.2, "ωB97M(2)": -6.4, "CCSD(T)": -7.1}, "spread_across_methods_in_powers_of_ten": 2.9, "in_ωB97M-V": {"set_by": "the products' parting", "ΔH_kJ_per_mol": 301, "log10_of_the_prefactor_of_exp(−ΔH/RT)_per_s": 17.6}}}, "species": [{"species": "ZnCl(NHMe)", "name": "chloro(methylamido)zinc", "formula": "CH4ClNZn", "spin": "singlet", "starts_relaxed": {"by the learned potential": 24, "by DFT, until clearly higher": 3}, "in_PBE0-D3(BJ)": {"bonds_to_the_centre": [{"ligand": "Cl", "count": 1, "distances_Å": {"Zn–Cl": 2.074}, "bond_order": 0.48, "relaxed_force_constant_N_per_m": 260, "ligand's_intrinsic_charge_e": -0.69}, {"ligand": "NHMe", "count": 1, "distances_Å": {"Zn–N": 1.794}, "bond_order": 0.57, "relaxed_force_constant_N_per_m": 313, "ligand's_intrinsic_charge_e": -0.64}], "angles_degrees": {"Cl–Zn–N": [176]}, "centre's_charge_e": {"intrinsic": 1.33, "Bader": 1.08}, "dipole_moment_D": 2.35, "highest_filled_level_eV": -6.6, "orbital_gap_eV": 5.64, "zero_point_energy_kJ_per_mol": 143.7, "entropy_at_298_K_J_per_mol_K": 339, "strongest_harmonic_infrared_bands_[cm⁻¹,km/mol]": [[441, 55], [654, 50], [1132, 95], [2994, 107], [3049, 36]], "atoms_Å": "Zn 0.000 0.000 0.000; Cl 1.305 0.903 1.335; C -1.065 -0.687 -2.582; N -1.059 -0.885 -1.145; H -0.053 -0.489 -2.942; H -1.698 0.143 -2.920; H -1.406 -1.593 -3.095; H -1.966 -1.156 -0.799"}}, {"species": "ZnCl", "name": "zinc monochloride", "formula": "ClZn", "spin": "doublet", "⟨S²⟩_in_ωB97M-V": 0.753, "starts_relaxed": {"by the learned potential": 8, "by DFT, until clearly higher": 1}, "in_PBE0-D3(BJ)": {"bonds_to_the_centre": [{"ligand": "Cl", "count": 1, "distances_Å": {"Zn–Cl": 2.141}, "bond_order": 0.5, "relaxed_force_constant_N_per_m": 191, "ligand's_intrinsic_charge_e": -0.76}], "centre's_charge_e": {"intrinsic": 0.76, "Bader": 0.58}, "centre's_intrinsic_spin_population": 0.76, "dipole_moment_D": 2.68, "highest_filled_level_eV": -6.67, "orbital_gap_eV": 3.07, "zero_point_energy_kJ_per_mol": 2.2, "entropy_at_298_K_J_per_mol_K": 244, "strongest_harmonic_infrared_bands_[cm⁻¹,km/mol]": [[376, 42]], "atoms_Å": "Zn 0.000 0.000 0.000; Cl 0.016 0.738 2.009"}}, {"species": "NHMe", "name": "methylaminyl radical", "formula": "CH4N", "smiles": "C[NH]", "spin": "doublet", "⟨S²⟩_in_ωB97M-V": 0.754}], "run_times": ["search over shapes, conformers and spins, with the learned potential OrbMol-v2, 3 runs (2 to 8 atoms): 15 to 29 s each on 4 vCPUs (AMD EPYC).", "PBE0-D3(BJ) relaxations and vibrations, in the DFT code, 3 runs (2 to 8 atoms): 14 to 133 s each on 4 vCPUs (AMD EPYC).", "single points in four functionals, with PBE0's charges and bond orders, in the DFT code, 3 runs (2 to 8 atoms): 10 to 64 s each on 4 vCPUs (AMD EPYC).", "CCSD(T) in a triple-zeta basis, and MP2 in a quadruple-zeta one, in the DFT code (8 atoms): 40 s on 8 vCPUs (AMD EPYC).", "CCSD(T) in a triple-zeta basis, and MP2 in a quadruple-zeta one, in the DFT code, 2 runs (2 to 6 atoms): 9 to 11 s each on 4 vCPUs (AMD EPYC).", "PBE0-D3(BJ) single points of the two unrelaxed fragments, in the DFT code (2 atoms): 7 s on 4 vCPUs (AMD EPYC)."]}